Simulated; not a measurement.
{"formula": "Ag3NSeO3", "space_group": "R3c", "property": "point defect", "of": {"defect": "O on N's site"}, "method": {"name": "r²SCAN supercell at one k-point, searched from several starting structures in PBEsol, relaxed in VASP, given its energies by single points in our DFT code, corrected for its size, and set against HSE06's band edges", "program": "VASP 6.6.1 for the supercells' structures, with our DFT code for their energies, our DFT code for the band edges and the permittivity, and pydefect 0.10.1 for the correction", "known_error": "This sort of defect wasn't checked systematically, but donors' levels deeper than 0.1 eV were 0.4 eV from measured ones on average, and anion vacancies' 0.6 eV; formation energies were 0.5 eV off for Schottky and Frenkel pairs, nearly all in halides, and a like calculation of neutral oxygen vacancies was 0.8 eV off. All those tests but the oxygen vacancies' had VASP's energies for the supercells, and not our DFT code's. The cells weren't relaxed again in our DFT code, which would usually change the energies only slightly."}, "notes": ["Charges from +1 to −1 were calculated, in a supercell of 64 atoms whose images lie 10.5 Å apart. There, at one mean-value k-point, away from Γ, VASP relaxed eleven defect structures with PBEsol, and then, with r²SCAN, the best at each charge that the defect held. A relaxation stops, often at its first step in the second functional, once it is predicted to gain under 4 meV more in the first or 8 meV in the second, and that gain is counted. One that runs out of steps may have up to 50 meV left. The size correction (after Kumagai and Oba) uses a static permittivity of 8.1 to 10.6 by axis.", "Only the nearest neighbours are listed, so longer bonds may be left out.", "The remaining notes are on the crystal's structure and ground state.", "r²SCAN puts Cu's and Ag's filled d levels too high, so such a compound's gap is typically 0.8 to 1.5 eV too narrow, and can close."], "caution": "Some of these results are doubtful; see the notes after them.", "values": {"host_band_gap_eV": 1.85, "stable_charges": [1, -1], "further_charges_may_be_stable": true, "transition_levels": [{"charges": "+1/-1", "above_valence_band_eV": 1.37, "below_conduction_band_eV": 0.49}], "formation_energy_with_fermi_level_at_valence_band_top_eV": {"+1": -2.27, "-1": 0.46}, "formation_energy_with_fermi_level_in_mid_gap_eV": -1.35, "growth_for_these_energies": {"chemical_potentials_from_elements_at_0_K_eV": {"O": -0.99, "N": 0.0}, "in_equilibrium_with": ["the phases into which the crystal would decompose, in its place", "solid Ag₂SeO₃ from the Materials Project", "solid Ag₂Se from the Materials Project"]}}, "structure": {"cell": {"a": 8.462, "c": 11.555}, "sites": [["Ag", "18b", 0.0609, 0.2614, 0], ["N", "6a", 0, 0, 0.068], ["Se", "6a", 0, 0, 0.2174], ["O", "18b", 0.0733, 0.2086, 0.2726]], "relaxed_in": "r²SCAN", "starting_structure": "a measured one from the Crystallography Open Database"}, "ground_state": {"method": "r²SCAN", "program": "our DFT code", "energy_above_hull_meV_per_atom": 327, "magnetic_order": "none"}, "notes_on_the_results": {"notes": ["Its formation energy is below zero at every Fermi level, so either the crystal takes up this defect in bulk, or a competing phase that would limit it isn't listed.", "Aligned by the mean electrostatic potential, HSE06's valence-band top lies 0.63 eV below r²SCAN's, and its conduction-band bottom 0.30 eV above r²SCAN's, whose gap is 0.93 eV with the supercell's settings. Unless it is said below, a deep level stays put while those edges move, so its depth changes by that edge's shift.", "The formation energies and levels are from single points in our DFT code with r²SCAN, at the same k-point, on the structures that VASP relaxed: the perfect cell's and the defect's at charges of +1 and −1. The elements' energies are our DFT code's too, as the chemical potentials are. The structures, the spins, the orbitals that decide which states count and the trapped electron's binding are VASP's. So are r²SCAN's own gap and band edges above. Any other structure's energy is VASP's, plus the two codes' difference at the nearest of those charges.", "The level (+1/−1) is where those two charges cross, but the charge 0 may be stable between them, since the search for a trapped electron found only one that has at most a quarter of its orbital on any one atom, and whose depth this method can't give. Such a carrier can still be a small polaron that one atom shares with its neighbours. By r²SCAN or r²SCAN+rVV10, with the self-interaction taken out, most that we examined had over two thirds of their orbital on seven atoms. The charge of −1 may not be stable at all, since the state at a charge of 0 may lie lower.", "At a charge of +1, it has 1 Se at 1.70 Å and 3 Ag at 2.33 Å, where N had 1 Se at 1.73 Å and 3 Ag at 2.15 Å. At a charge of −1, it has 3 Ag at 2.06 to 2.12 Å and 1 Se at 2.36 Å, where N had 1 Se at 1.73 Å and 3 Ag at 2.15 Å, and lies 0.6 Å off the site.", "By these energies the crystal can't form from N₂ and O₂ at 1000 K and 1 bar (−1.03 eV for N and −1.10 eV for O), so, of the growths that its competing phases allow, the one that needs the least of those gases is taken, whether or not it is the best. These energies put the crystal 325 meV per atom above its competing phases of other formulas, so it is taken as level with them, which narrows the chemical potentials' range or fixes them.", "These further numbers aren't settled. A state at a charge of 0 isn't counted, since some of the charge is in a band. If it is counted, then by r²SCAN's own states, at +1, 0 and −1, (+1/0) lies 0.00 eV inside the conduction band. A carrier in a wide orbital is counted from its band edge there, and moves with it from r²SCAN to HSE06. The energy of an electron in a wide orbital depends on the cell. At its one k-point, the perfect crystal's lowest empty level lies 0.44 eV above the conduction-band bottom. At a charge of 0 the search for a trapped electron found one that is bound by 0.38 eV, but only 21% of it lies on its leading atom. The distortion that traps the electron costs 0.97 eV, so that its light would peak at 0.51 eV.", "No growth is in equilibrium with so unstable a crystal. Its own atoms' chemical potentials are on average 0.33 eV higher than those that are used, and one element's may be many times that, which would shift the formation energies, but not the levels."]}, "run_times": {"this_property": ["Our DFT code, r²SCAN single point, 4 runs: from 12 s (16 atoms, 50 k-points) to 50 s (64 atoms, 1 k-point) on 4 vCPUs, summing to 2.1 min.", "Our DFT code, HSE06 single point (16 atoms, 80 k-points): 56 s on 16 vCPUs (AMD EPYC).", "Our DFT code, r²SCAN single point with band energies (16 atoms, 108 k-points, bands at 4 k-points): 10 s on 4 vCPUs (AMD EPYC).", "Our DFT code, r²SCAN DFPT Γ-point phonons, permittivity and Born charges with their ground state (16 atoms, 108 k-points, further k-points of its own for the field's response): 1.9 min on 16 vCPUs (AMD EPYC).", "pydefect, finite-size charge corrections, 13 runs: 2 to 4 s each on 4 vCPUs, summing to 36 s.", "Its runs, timed or not, include those on the perfect crystal, and any on an element, but not those behind its hull of competing phases."]}}